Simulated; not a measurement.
{"formula": "KBH4", "space_group": "P4_2/nmc", "property": "point defect", "of": {"defect": "Be on B's site"}, "method": {"name": "r²SCAN supercell at one k-point, searched from several starting structures in PBEsol, corrected for its size, and set against HSE06's band edges", "program": "VASP 6.6.1, with our DFT code for the band edges and the permittivity, and pydefect 0.10.1 for the correction", "known_error": "Twenty-four acceptors' levels were 0.26 eV from measured ones on average, and mostly too deep; formation energies were 0.5 eV off for Schottky and Frenkel pairs, nearly all in halides, and a like calculation of neutral oxygen vacancies was 0.8 eV off."}, "notes": ["Charges from +3 to −1 were calculated, in a supercell of 96 atoms whose images lie 11.4 Å apart. There, at one mean-value k-point, away from Γ, VASP relaxed 18 defect structures with PBEsol, and then, with r²SCAN, the best at each charge that the defect held. A relaxation stops, often at its first step in the second functional, once it is predicted to gain under 4 meV more in the first or 8 meV in the second, and that gain is counted. One that runs out of steps may have up to 50 meV left. The size correction (after Kumagai and Oba) uses a static permittivity of 4.2 to 4.6 by axis.", "The remaining notes are on the crystal's structure and ground state.", "The gap in r²SCAN is typically 20 to 30% too narrow, by our tests."], "caution": "Some of these results are doubtful; see the notes after them.", "values": {"stable_charges": null, "transition_levels": null, "formation_energy_with_fermi_level_at_valence_band_top_eV": null, "formation_energy_with_fermi_level_in_mid_gap_eV": null}, "structure": {"origin_choice": 2, "cell": {"a": 4.676, "c": 6.555}, "sites": [["K", "2a", 0.75, 0.25, 0.75], ["B", "2b", 0.75, 0.25, 0.25], ["H", "8g", 0.25, 0.5362, 0.6423]], "relaxed_in": "r²SCAN", "starting_structure": "a measured one, of the deuterated compound, from the Crystallography Open Database"}, "ground_state": {"method": "r²SCAN", "program": "our DFT code", "energy_above_hull_meV_per_atom": 0, "magnetic_order": "none"}, "notes_on_the_results": {"notes": ["The band edges are HSE06's, by our DFT code, 7.4 eV apart. Aligned by the mean electrostatic potential, HSE06's valence-band top lies 0.56 eV below r²SCAN's, and its conduction-band bottom 0.30 eV above r²SCAN's, whose gap is 6.54 eV with the supercell's settings. Unless it is said below, a deep level stays put while those edges move, so its depth changes by that edge's shift.", "The defect's levels aren't settled, since at a charge of +3 the whole cell rearranged. Started from the same rearrangement, the perfect supercell gains nothing that matters in PBEsol, so the rearrangement is the defect's own, and reaches too far for this cell.", "The study goes on without counting those runs of the defect, so none of the numbers below is settled. As the Fermi level rises through the gap, the defect's charge goes from +3 to +1, then −1. (+3/+1) lies 2.65 eV above the valence-band top and 4.75 eV below the conduction-band bottom. It takes more than one electron at once (negative U), and there the charge +2 lies 1.41 eV higher. (+1/−1) lies 3.84 eV above the valence-band top and 3.56 eV below the conduction-band bottom. It takes more than one electron at once (negative U), and there the charge 0 lies 0.47 eV higher. A missing state could only deepen the acceptor level.", "At a charge of −1, it has 4 H at 1.44 Å, where B had 4 H at 1.22 Å. At a charge of +1, it has 5 H at 1.36 to 1.58 Å, where B had 4 H at 1.22 Å, and lies 1.2 Å off the site, and one H atom has moved 2.5 Å off its site, and two H have formed a bond of 0.80 Å. At a charge of +3, it has 6 H at 1.60 to 1.64 Å, where B had 4 H at 1.22 Å (of which 4 H are now 3.47 to 3.88 Å away), and lies 3.5 Å off the site, and one H atom has moved 2.3 Å towards the defect's site, and two H have formed a bond of 0.75 Å.", "Formation energy, not settled: 2.72 eV with the Fermi level in mid-gap (−6.27 eV at the valence-band top and −0.69 eV at the conduction-band bottom), with chemical potentials, counted from the elements at 0 K, of −0.24 eV for Be and −0.31 eV for B, in equilibrium with elemental K, solid KB₃H from our own calculations and solid K₂BeH₄ (structure by analogy). By these energies the crystal can't form from H₂ at 1000 K and 1 bar (−0.71 eV for H), so the growth that needs the least of that gas is taken, whether or not it is the best. Where the energy is below zero, the defect would form until it had moved the Fermi level.", "At a charge of 0 the defect can capture an electron from the conduction-band bottom, which frees 4.03 eV. Its luminescence isn't settled, since its levels aren't, so these numbers are only for information. The atoms then move, by 4.0 amu^½ Å in mass-weighted distance, and give 3.14 eV to phonons, so the emission peaks at 0.90 eV. Of that relaxation, 0.45 eV is the correction for the cell's size, mostly for the ions' polarisation beyond it. The motion and its forces are only those within the cell. By the forces that set off that motion, the phonons' mean energy is 87 meV, and so the Huang–Rhys factor is 36. That makes the band 1.23 eV wide at half its height in the cold, and 1.27 eV at 300 K. The two states' parabolas cross 0.06 eV up, which is the classical barrier to capture without light. Any error in HSE06's gap passes into these energies. This capture is at the level (0/−1), 3.37 eV above the valence-band top and 4.03 eV below the conduction-band bottom. That isn't among the levels above, since the state at a charge of 0 misses being stable by 0.47 eV where it comes nearest. In that state, with one unpaired electron and 41% of the atoms' spin on one Be, it has 4 H at 1.37 to 1.46 Å, where B had 4 H at 1.22 Å, and lies 0.3 Å off the site, and one H atom has moved 0.8 Å off its site.", "At a charge of +3 and +1 at least one starting structure didn't settle, or rearranged the whole cell, and is left out.", "At a charge of +3 it has moved so far that it is really an interstitial beside a vacancy. This Be has no valence electron left to give once the defect's charge is −1, so at +1 and +3 the further holes are on the host's atoms. Only the nearest neighbours are listed, so longer bonds may be left out."]}, "run_times": {"this_property": ["Our DFT code, r²SCAN single point (12 atoms, 64 k-points): 6 s on 4 vCPUs (AMD EPYC).", "Our DFT code, HSE06 single point with band energies (12 atoms, 32 k-points, bands at 2 k-points): 12 s on 16 vCPUs (AMD EPYC).", "Our DFT code, r²SCAN single point with band energies (12 atoms, 180 k-points, bands at 4 k-points): 8 s on 4 vCPUs (AMD EPYC).", "Our DFT code, r²SCAN DFPT Γ-point phonons, permittivity and Born charges with their ground state (12 atoms, 64 k-points, further k-points of its own for the field's response): 12 s on 16 vCPUs (AMD EPYC).", "pydefect, finite-size charge corrections, 23 runs: 2 to 3 s each on 4 vCPUs, summing to 56 s.", "Its runs, timed or not, include those on the perfect crystal, and any on an element, but not those behind its hull of competing phases."]}}